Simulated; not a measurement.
{"formula": "Ca2MnIrO6", "space_group": "P2_1/m", "property": "band gap", "method": {"name": "HSE06, without phonons or spin–orbit coupling", "program": "dft", "known_error": "In our tests on 44 magnetic insulators of 3d metals, HSE06 missed the measured gap, mostly an edge of absorption, by 0.7 eV on average, and was usually too wide."}, "notes": ["The least direct gap is taken within one spin.", "Spin–orbit coupling, which is left out, may change this gap.", "An atomic sphere holds only a third to three quarters of a 4d or 5d ion's spin.", "Coordinates of k are in the reciprocal axes of the conventional cell.", "The remaining notes are on the crystal's structure and ground state.", "The magnetic orders were compared without spin–orbit coupling, which is strong on Ir, and can change which is lowest.", "r²SCAN+U can choose the wrong magnetic order, or give one to a crystal that really has none."], "caution": "Some of these results are doubtful; see the notes after them.", "structure": {"cell": {"a": 5.364, "b": 7.535, "c": 5.634, "beta": 91.78}, "sites": [["Ca", "2e", 0.0202, 0.25, 0.4288], ["Ca", "2e", 0.4938, 0.25, 0.9475], ["Mn", "2a", 0, 0, 0], ["Ir", "2d", 0.5, 0, 0.5], ["O", "2e", 0.6148, 0.25, 0.544], ["O", "2e", 0.9149, 0.25, 0.0273], ["O", "4f", 0.2164, 0.0502, 0.6881], ["O", "4f", 0.3003, 0.0502, 0.2007]], "relaxed_in": "r²SCAN+U (U = 1.7 eV on Mn)", "starting_structure": "a calculated one from the Open Quantum Materials Database"}, "values": {"band_gap_eV": 1.18, "gap_type": "indirect", "valence_top_at": "zone-boundary point k = (0.5, 0, 0)", "conduction_bottom_at": "zone-boundary point k = (0, 0, 0.5)", "least_direct_gap_eV": 1.25, "least_direct_gap_at": "zone-boundary point k = (0.5, 0, 0)", "band_gap_with_spin_orbit_eV": null, "sizes_of_the_largest_moments_within_atomic_spheres_μB": {"Mn": 3.34, "Ir": 0.82, "O": 0.21}}, "ground_state": {"method": "r²SCAN+U", "program": "dft", "energy_above_hull_meV_per_atom": 33, "band_gap_eV": 0.13, "band_gap_with_spin_orbit_eV": 0.17, "magnetic_order": "ferrimagnetic"}, "notes_on_the_results": {"notes": ["Both edges belong to the majority spin.", "HSE06 can hold up moments and open a false gap in a compound of a 4d or 5d metal that is really a metal, as many ruthenates and molybdates are.", "HSE06 with spin–orbit coupling isn't set up here for magnets. The change that the coupling makes in r²SCAN+U would leave a gap of 1.22 eV, but what it does to this partly filled shell there needn't hold in HSE06."]}, "run_times": {"this_property": ["HSE06 single point with band energies, 4 runs (20 atoms, 45 k-points, spin-polarised): from 1.9 min (bands at 15 k-points) to 3.4 min (bands at 12 k-points) on 16 vCPUs (Intel Xeon), summing to 9.2 min."]}}